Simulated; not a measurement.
{"formula": "BaSeS3", "space_group": "Pnma", "property": "relaxed structure and formation energy", "method": {"name": "r²SCAN+rVV10", "program": "dft", "known_error": "On compounds with a large volume per atom in our tests, it missed measured formation enthalpies by 0.06 eV per atom and volumes by 1.7% on average. Its competing phases and elements may have used any of our builds. Put on one zero, their energies agreed within 0.13 meV per atom in nine of ten, but about one magnetic run in fifty ended in another state."}, "notes": ["A learned potential took the relaxation's first steps, and DFT finished it. No distortion of lower symmetry was looked for, except any that an order of spins or orbitals brings, so the crystal may be unstable against one.", "The hull is built from a list of measured and predicted phases of these elements, in the same method. Most of those were relaxed by a learned potential and then loosely by DFT, which in a few left the potential's cell as it was.", "A label such as S1 counts that element's sites, in the structure's order.", "The formation energy is relative to bcc Ba, trigonal Se and orthorhombic S₈.", "Our list of phases has no other structure of this formula, so none was compared.", "The gap in r²SCAN+rVV10 is typically 20 to 30% too narrow, by our tests."], "values": {"formation_energy_eV_per_atom": -1.022, "energy_above_hull_meV_per_atom": 35, "cohesive_energy_eV_per_atom": 3.85, "band_gap_eV": 1.64, "gap_is_direct": false, "least_direct_gap_eV": 1.7, "density_g_per_cm3": 3.94, "volume_Å3_per_atom": 26.36, "magnetic_order": "none", "dimensions_of_bonding": 3, "is_polar": false, "nearest_neighbours_Å": {"Se–S": 2.21, "Ba–S": 3.28}, "neighbours": {"Ba": "9 S at 3.28 to 3.45 Å", "Se": "3 S at 2.21 Å [SeS₃ trigonal pyramid]", "S1": "1 Se at 2.21 Å and 3 Ba (1 at 3.28 and 2 at 3.45 Å)", "S2": "1 Se at 2.21 Å and 3 Ba (1 at 3.29, 1 at 3.31 and 1 at 3.33 Å)"}, "lowest_mixture_of_other_formulas": [{"formula": "BaS3", "space_group": "P-42_1m", "share_of_atoms": 0.8, "formation_energy_eV_per_atom": -1.321, "structure_is_from": "the Materials Project"}, {"formula": "Se", "share_of_atoms": 0.2}], "energy_above_that_mixture_meV_per_atom": 35}, "structure": {"cell": {"a": 7.197, "b": 6.701, "c": 10.93}, "sites": [["Ba", "4c", 0.2473, 0.25, 0.0846], ["Se", "4c", 0.0056, 0.25, 0.7453], ["S", "4c", 0.142, 0.25, 0.5646], ["S", "8d", 0.1323, 0.5084, 0.8382]], "relaxed_in": "r²SCAN+rVV10", "before_relaxation": {"source": "a calculated one from the Alexandria database", "space_group": "Pnma", "cell": {"a": 7.418, "b": 6.77, "c": 11.074}, "sites": [["Ba", "4c", 0.2452, 0.25, 0.0838], ["Se", "4c", 0.0025, 0.25, 0.745], ["S", "4c", 0.1343, 0.25, 0.565], ["S", "8d", 0.1274, 0.5082, 0.8371]]}}, "notes_on_the_results": {"notes": ["Through its 9 S, Ba shares edges with 6 Ba and 3 Se, and corners with 6 Ba and 3 Se. Through its 3 S, Se shares edges with 3 Ba, and corners with 3 Ba.", "The relaxed crystal is itself among the listed phases, one built by analogy with a form of BaTeS₃.", "No moments survive from a start with parallel spins.", "The band gap is indirect, from a point near k = (0.27, 0.4, 0) to Γ. The least direct gap lies at Γ. Here k is in the reciprocal axes of the conventional cell."]}, "run_times": {"relaxation_and_ground_state": ["The learned potential PET-MAD, first guess at the structure, which DFT may not use (20 atoms): 13 s on 4 vCPUs (Intel Xeon).", "r²SCAN+rVV10 single point, 2 runs (20 atoms): 9 s (24 k-points, spin-polarised) and 12 s (72 k-points) on 16 vCPUs (AMD EPYC).", "r²SCAN+rVV10 relaxation (20 atoms, 24 k-points, 6 steps): 15 s on 16 vCPUs (AMD EPYC).", "r²SCAN+rVV10 single point with band energies, 3 runs (20 atoms, 24 k-points): from 8 s (bands at 9 k-points) to 14 s (bands at 55 k-points) on 16 vCPUs (AMD EPYC), summing to 33 s.", "r²SCAN+rVV10 single point with band energies (20 atoms, 24 k-points, bands at 8 k-points): 19 s on 4 vCPUs (AMD EPYC).", "Together these used 21 vCPU-minutes."]}}